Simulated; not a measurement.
{"formula": "Ti4NiZn3", "space_group": "P4/mmm", "property": "relaxed structure and formation energy", "method": {"name": "r²SCAN", "program": "dft", "known_error": "On magnetic metals in our tests, it missed measured formation enthalpies by 0.08 eV per atom and volumes by 2% on average. Its competing phases and elements may have used any of our builds. Put on one zero, their energies agreed within 0.13 meV per atom in nine of ten, but about one magnetic run in fifty ended in another state."}, "notes": ["A learned potential took the relaxation's first steps, and DFT finished it. No distortion of lower symmetry was looked for, except any that an order of spins or orbitals brings, so the crystal may be unstable against one.", "The hull is built from a list of measured and predicted phases of these elements, in the same method. Most of those were relaxed by a learned potential and then loosely by DFT, which in a few left the potential's cell as it was.", "In our tests the cohesive energies of 22 transition metals missed by 0.4 eV per atom on average, and a compound carries its elements' errors in proportion.", "The states at the Fermi level are averaged over about 0.1 eV.", "A label such as Ti1 counts that element's sites, in the structure's order.", "The formation energy is relative to ω-Ti (lower in r²SCAN than its usual form), ferromagnetic fcc Ni and hcp Zn.", "Our list of phases has no other structure of this formula, so none was compared.", "r²SCAN can give a metal moments that are too large, or that the real one lacks, and can choose the wrong order."], "structure": {"cell": {"a": 3.066, "c": 12.722}, "sites": [["Ti", "2g", 0, 0, 0.1121], ["Ti", "2g", 0, 0, 0.3696], ["Ni", "1c", 0.5, 0.5, 0], ["Zn", "1d", 0.5, 0.5, 0.5], ["Zn", "2h", 0.5, 0.5, 0.2401]], "relaxed_in": "r²SCAN", "before_relaxation": {"source": "a calculated one from the Alexandria database", "space_group": "P4/mmm", "cell": {"a": 3.101, "c": 12.562}, "sites": [["Ti", "2g", 0, 0, 0.1148], ["Ti", "2g", 0, 0, 0.3716], ["Ni", "1c", 0.5, 0.5, 0], ["Zn", "1d", 0.5, 0.5, 0.5], ["Zn", "2h", 0.5, 0.5, 0.2439]]}}, "values": {"formation_energy_eV_per_atom": -0.259, "energy_above_hull_meV_per_atom": 38, "cohesive_energy_eV_per_atom": 3.73, "band_gap_eV": 0.0, "states_at_fermi_level_per_eV_per_atom": 0.4, "unenhanced_sommerfeld_coefficient_mJ_per_K2_per_mol_of_atoms": 0.94, "density_g_per_cm3": 6.2, "volume_Å3_per_atom": 14.95, "magnetic_order": "antiferromagnetic", "kind_of_order_is_decided_in_this_method": true, "net_moment_μB_per_formula_unit": 0.0, "dimensions_of_bonding": 3, "is_polar": false, "nearest_neighbours_Å": {"Ti–Ni": 2.59, "Ti–Zn": 2.71}, "neighbours": {"Ti1": "4 Ni at 2.59 Å, 4 Zn at 2.71 Å and 6 Ti (1 at 2.85, 4 at 3.07 and 1 at 3.28 Å)", "Ti2": "8 Zn (4 at 2.72 and 4 at 2.73 Å) and 6 Ti (4 at 3.07, 1 at 3.28 and 1 at 3.32 Å)", "Ni": "8 Ti at 2.59 Å, 2 Zn at 3.05 Å and 4 Ni at 3.07 Å", "Zn1": "8 Ti at 2.73 Å and 4 Zn at 3.07 Å", "Zn2": "8 Ti (4 at 2.71 and 4 at 2.72 Å), 1 Ni at 3.05 Å and 4 Zn at 3.07 Å"}, "lowest_mixture_of_other_formulas": [{"formula": "TiZn", "space_group": "P4/mmm", "share_of_atoms": 0.75, "formation_energy_eV_per_atom": -0.263, "structure_is_by_analogy": true}, {"formula": "TiNi", "space_group": "Cmcm", "share_of_atoms": 0.25, "formation_energy_eV_per_atom": -0.4, "structure_is_from": "the Materials Project"}], "energy_above_that_mixture_meV_per_atom": 38}, "run_times": {"relaxation_and_ground_state": ["The learned potential PET-OMat, first guess at the structure, which DFT may not use (8 atoms): 8 s on 4 vCPUs (Intel Xeon).", "r²SCAN single point, 21 runs: from 8 s (8 atoms, 256 k-points, light settings) to 52 s (8 atoms, 784 k-points, spin-polarised) on 4 vCPUs (AMD EPYC), summing to 8.1 min.", "r²SCAN single point, 13 runs (16 atoms, spin-polarised): from 7 s to 22 s (both of those: 128 k-points, light settings) on 16 vCPUs (AMD EPYC), summing to 3.0 min.", "r²SCAN relaxation, 3 runs (spin-polarised): from 12 s to 20 s (both of those: 8 atoms, 288 k-points, 5 steps) on 16 vCPUs (AMD EPYC), summing to 50 s.", "r²SCAN single point with band energies (16 atoms, 392 k-points, bands at 120 k-points, spin-polarised): 27 s on 16 vCPUs (AMD EPYC).", "Together these used 1.7 vCPU-hours."]}}